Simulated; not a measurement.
{"formula": "Na3Hg2RhO6", "space_group": "C2/m", "property": "orbital make-up of the electronic states", "method": {"name": "r²SCAN, with Löwdin's projections of the states", "program": "our DFT code", "known_error": "In our tests on 61 crystals, our DFT code and VASP agreed within 0.05 eV on a centre and 1 point on a share nine times in ten, but another choice of orbitals often changes a share by 10 to 60% of itself, and typically moves a centre by 0.1 eV, or by 0.3 for an early metal's d and 0.7 for a metal's p."}, "notes": ["Our DFT code projects the states on free atoms' orbitals, made orthogonal by Löwdin's method, and our own script averages over energy, so counts and shares are approximate.", "A shell's centre is the mean energy of the middle 80% of its filled states, over all its element's atoms, and its marks are the means around their 10% and 90% points. Its count includes its share of the bonds, so a formally empty shell has one too.", "What a shell has below the lowest energy that is counted, as in the 2s bands of N, O and F, is left out, so its count can be short.", "Energies are from the valence-band top, and states are counted down to −12 eV, or −17 for Hg 5d. A shell may have gaps between its marks, so its centre is a mean and needn't be a level. Weight in a distant band can pull a mark far out, and the centre too.", "The shares of the highest filled and the lowest empty state are means over any states that are degenerate with them. Those within 0.3 eV can differ, since a flatter band nearby can outweigh that state.", "The rest of the states lies in shells that aren't named, such as most elements' outer s, or in no orbital, as between the atoms. Most metals' empty p shells aren't projected on, so their neighbours' counts and shares take in part of that weight.", "These states are calculated without spin–orbit coupling, which would split Hg 5d.", "The remaining notes are on the crystal's structure and ground state.", "The magnetic orders were compared without spin–orbit coupling, which is strong on Rh, and can change which is lowest.", "r²SCAN can choose the wrong magnetic order, or give one to a crystal that really has none."], "caution": "The crystal's structure or ground state is in some doubt; see the notes after the results.", "values": {"filled_shells": {"Hg 5d": {"electrons_per_atom": 9.9, "centre_eV": -5.63, "lower_mark_eV": -6.4, "upper_mark_eV": -3.1}, "Rh 4d": {"electrons_per_atom": 6.7, "centre_eV": -3.79, "lower_mark_eV": -6.3, "upper_mark_eV": -0.5}, "O 2p": {"electrons_per_atom": 5.0, "centre_eV": -2.72, "lower_mark_eV": -5.9, "upper_mark_eV": -0.6}}, "shares_within_0.3_eV_of_the_valence_band_top_percent": {"O 2p": 65, "Rh 4d": 20, "Hg 5d": 10, "the rest": 5}, "shares_within_0.3_eV_of_the_conduction_band_bottom_percent": {"O 2p": 48, "Rh 4d": 43, "Hg 5d": 3, "the rest": 6}, "shares_of_the_highest_filled_state_percent": {"O 2p": 46, "Rh 4d": 45, "Hg 5d": 2, "the rest": 7}, "shares_of_the_lowest_empty_state_percent": {"O 2p": 52, "Rh 4d": 36, "Hg 5d": 4, "the rest": 8}}, "structure": {"cell": {"a": 5.926, "b": 9.923, "c": 5.675, "beta": 113.23}, "sites": [["Na", "2a", 0, 0, 0], ["Na", "4g", 0, 0.3319, 0], ["Hg", "4h", 0, 0.1694, 0.5], ["Rh", "2d", 0, 0.5, 0.5], ["O", "4i", 0.2874, 0, 0.6922], ["O", "8j", 0.2076, 0.3571, 0.727]], "relaxed_in": "r²SCAN", "starting_structure": "a calculated one from the Alexandria database"}, "ground_state": {"method": "r²SCAN", "program": "our DFT code", "energy_above_hull_meV_per_atom": 59, "magnetic_order": "antiferromagnetic"}, "notes_on_the_results": {"notes": ["The remaining notes are on the crystal's structure and ground state.", "Without a U, the gap in r²SCAN of a compound with moments on an open d shell can be several times too narrow."]}, "run_times": {"this_property": ["Our DFT code, r²SCAN single point with density of states (24 atoms, 196 k-points, 726-point k-mesh for the density of states, spin-polarised): 4.5 min on 16 vCPUs (Intel Xeon)."]}}